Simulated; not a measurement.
{"material": "amorphous La₀.₈Y₀.₂O₁.₀₉N₀.₂₇ on InAs", "family": "amorphous insulators on silicon, germanium and other cubic channels", "design": {"channel": "InAs", "host": "La", "guest": "Y", "share": 0.2, "nitrogen": 0.2}, "what": "one periodic stack of amorphous La₀.₈Y₀.₂O₁.₀₉N₀.₂₇ and InAs(001), with two interfaces", "formula": "In48La48Y12As40N18O75", "method": "A stack is periodic, with two abrupt interfaces on InAs(001), and has no native oxide, interlayer, hydrogen or fixed charge. Both of the channel's faces end in In. The insulator has just enough extra anions to take the electrons of the faces' cut bonds. The insulator was melted and quenched between the faces by the learned potential PET-MAD, with every mass set to 25 u, under restraints that keep the channel whole, its back bonds free of anions, the anions apart and the film unpolarised. Then r²SCAN relaxed it for up to about eight steps at one k-point, with the channel's inner planes held, and lined up the two sides by the potentials at their atoms. The insulator's edges are medians over 6 cells of the glass alone, which PET-MAD quenched and r²SCAN relaxed. They are from PBE0 with 1/ε∞ of exact exchange, in one snapshot of PET-MAD's zero-point and 300 K vibrations. The channel's edges are HSE06's at r²SCAN's lattice, with the valence edge raised as spin–orbit coupling raises r²SCAN's. The code is our DFT code, but for the channel's lattice and spin–orbit shift and the glass's ε∞, which are VASP's.", "check_against_measurements": {"summary": "This method failed its check, against internal photoemission from one group on 12 channels and photoemission from seven groups on silicon. Between channels, a change in the insulator's conduction edge over the channel's valence edge was 0.68 eV off (root mean square), where 0.5 was allowed and predicting no change gives 0.70. A change of insulator was 0.69 eV off for electrons, against 0.64, and 0.87 for holes, against 0.92. Without silica, both were about twice as far off as predicting no change. Against internal photoemission, the conduction edges of insulators other than silica lay 0.5 eV too low on silicon, on average, and 0.5 eV too high on germanium. Barriers for holes were 0.7 eV too high on average, and Al₂O₃'s and HfO₂'s on silicon 0.9 to 2.3 eV too high. Nine of the alloy channels weren't compared, SiGe among them. The channel's gap, which the barrier for electrons subtracts, is unchecked, as are the density, the permittivity and the bonds.", "properties": {}}, "caveats": ["The potential feels no long-range field, and it sets where the ions near the interface end up, and so the interface's dipole. Melting eight pairs again in r²SCAN moved their mean barriers by up to 0.7 eV, and the standard errors leave that out.", "A stack has a gap if r²SCAN gives it over 0.3 eV at its one k-point. The others are averaged in, and the mean is unsound if they are the majority.", "By our own rule, a cell is partly crystallised if its cations' strongest Bragg peak is over half a perfect crystal's. Glassy ones have 0.15 to 0.4 of it, and some lie between.", "The hybrid's gaps of these glasses can miss those of real films by about 2 eV either way. Silica's is 9.9 eV against a measured 8.9 (Afanas'ev and Stesmans, 2000)."], "this_stack": {"electron_barrier_ev": 2.427, "hole_barrier_ev": 0.625, "r2scan_gap_at_one_k_point_ev": 1.11}, "mean_of_all_stacks": {"electron_barrier_ev": 2.286, "hole_barrier_ev": 0.764, "percent_with_a_gap": 70.0}, "partly_crystallised": false, "strongest_bragg_peak_of_the_cations": 0.293, "mean_atom_of_the_channel_faces": {"bonds_to_insulator_anions": 2.0, "bonds_to_insulator_cations": 0.0, "bonds_along_the_face": 0.0, "share_with_under_four_bonds": 0.188}, "largest_force_left_ev_angstrom": 0.835, "quench_ps": 13.8, "structure_from_learned_potential": {"lattice_angstrom": [[12.219, 0.0, 0.0], [0.0, 12.219, 0.0], [0.0, 0.0, 35.233]], "sites_fractional": [["In", 0.9649, 0.9715, 0.4337], ["In", 0.288, 0.3077, 0.448], ["In", 0.012, 0.4836, 0.4413], ["In", 0.221, 0.7527, 0.4254], ["In", 0.5628, 0.063, 0.4218], ["In", 0.7741, 0.2655, 0.4341], ["In", 0.507, 0.5237, 0.4375], ["In", 0.7468, 0.7449, 0.4363], ["As", 0.1393, 0.3718, 0.3947], ["As", 0.3806, 0.1466, 0.3971], ["As", 0.1154, 0.8941, 0.3871], ["As", 0.3717, 0.6317, 0.3915], ["As", 0.6262, 0.3839, 0.3942], ["As", 0.8779, 0.1261, 0.3897], ["As", 0.6259, 0.8761, 0.3921], ["As", 0.8805, 0.6169, 0.395], ["In", 0.0067, 0.2528, 0.3475], ["In", 0.2619, 0.0139, 0.3477], ["In", 0.9956, 0.7466, 0.3475], ["In", 0.2506, 0.5005, 0.3472], ["In", 0.5046, 0.2577, 0.3476], ["In", 0.7527, 0.002, 0.3457], ["In", 0.4984, 0.7512, 0.3464], ["In", 0.7524, 0.502, 0.3483], ["As", 0.125, 0.125, 0.3034], ["As", 0.375, 0.375, 0.3034], ["As", 0.125, 0.625, 0.3034], ["As", 0.375, 0.875, 0.3034], ["As", 0.625, 0.125, 0.3034], ["As", 0.875, 0.375, 0.3034], ["As", 0.625, 0.625, 0.3034], ["As", 0.875, 0.875, 0.3034], ["In", 0.0, 0.0, 0.2601], ["In", 0.25, 0.25, 0.2601], ["In", 0.0, 0.5, 0.2601], ["In", 0.25, 0.75, 0.2601], ["In", 0.5, 0.0, 0.2601], ["In", 0.75, 0.25, 0.2601], ["In", 0.5, 0.5, 0.2601], ["In", 0.75, 0.75, 0.2601], ["As", 0.125, 0.375, 0.2167], ["As", 0.375, 0.125, 0.2167], ["As", 0.125, 0.875, 0.2167], ["As", 0.375, 0.625, 0.2167], ["As", 0.625, 0.375, 0.2167], ["As", 0.875, 0.125, 0.2167], ["As", 0.625, 0.875, 0.2167], ["As", 0.875, 0.625, 0.2167], ["In", 0.0, 0.25, 0.1734], ["In", 0.25, 0.0, 0.1734], ["In", 0.0, 0.75, 0.1734], ["In", 0.25, 0.5, 0.1734], ["In", 0.5, 0.25, 0.1734], ["In", 0.75, 0.0, 0.1734], ["In", 0.5, 0.75, 0.1734], ["In", 0.75, 0.5, 0.1734], ["As", 0.125, 0.125, 0.13], ["As", 0.375, 0.375, 0.13], ["As", 0.125, 0.625, 0.13], ["As", 0.375, 0.875, 0.13], ["As", 0.625, 0.125, 0.13], ["As", 0.875, 0.375, 0.13], ["As", 0.625, 0.625, 0.13], ["As", 0.875, 0.875, 0.13], ["In", 0.0093, 0.9934, 0.0863], ["In", 0.2583, 0.2425, 0.0847], ["In", 0.0083, 0.4931, 0.0877], ["In", 0.2527, 0.7489, 0.0862], ["In", 0.5044, 0.0043, 0.0837], ["In", 0.7468, 0.2493, 0.0863], ["In", 0.5017, 0.4976, 0.0858], ["In", 0.7538, 0.7454, 0.0873], ["As", 0.1402, 0.3793, 0.041], ["As", 0.392, 0.1416, 0.0364], ["As", 0.1413, 0.8796, 0.0406], ["As", 0.3827, 0.6292, 0.0417], ["As", 0.615, 0.3658, 0.0406], ["As", 0.8842, 0.1274, 0.045], ["As", 0.632, 0.8674, 0.042], ["As", 0.8947, 0.6283, 0.0471], ["In", 0.996, 0.2726, 0.002], ["In", 0.3016, 0.98, 0.9979], ["In", 0.0329, 0.7308, 0.9982], ["In", 0.2465, 0.5257, 0.996], ["In", 0.4828, 0.2857, 0.9786], ["In", 0.8017, 0.9574, 0.0077], ["In", 0.4569, 0.7992, 0.001], ["In", 0.7581, 0.5005, 0.0125], ["O", 0.0561, 0.5819, 0.6126], ["O", 0.4933, 0.8398, 0.6874], ["O", 0.4671, 0.1619, 0.937], ["N", 0.915, 0.856, 0.9763], ["Y", 0.9736, 0.7222, 0.491], ["La", 0.7772, 0.0105, 0.4973], ["O", 0.6132, 0.3801, 0.7254], ["O", 0.8948, 0.6607, 0.911], ["N", 0.6601, 0.1403, 0.463], ["N", 0.0368, 0.5927, 0.7869], ["Y", 0.0911, 0.5498, 0.7254], ["O", 0.7629, 0.627, 0.8051], ["O", 0.6007, 0.1362, 0.6246], ["N", 0.8803, 0.3739, 0.4664], ["N", 0.5383, 0.1876, 0.7915], ["N", 0.7184, 0.5981, 0.9651], ["N", 0.6509, 0.0869, 0.8765], ["Y", 0.5721, 0.9723, 0.6563], ["Y", 0.9121, 0.5005, 0.6499], ["La", 0.036, 0.2457, 0.4916], ["N", 0.4058, 0.4246, 0.4766], ["La", 0.0776, 0.9661, 0.7132], ["O", 0.7566, 0.9557, 0.6707], ["O", 0.2184, 0.5489, 0.8648], ["O", 0.7189, 0.0308, 0.9616], ["O", 0.7516, 0.0992, 0.5565], ["La", 0.903, 0.7386, 0.7782], ["La", 0.5299, 0.2711, 0.4941], ["La", 0.8292, 0.772, 0.6765], ["La", 0.5476, 0.7784, 0.7483], ["O", 0.3676, 0.6611, 0.6287], ["N", 0.2513, 0.5673, 0.6962], ["Y", 0.133, 0.1359, 0.79], ["O", 0.4161, 0.6765, 0.5261], ["O", 0.1763, 0.859, 0.6623], ["La", 0.6454, 0.6823, 0.8539], ["La", 0.9954, 0.4978, 0.5524], ["La", 0.2451, 0.0207, 0.625], ["O", 0.1467, 0.091, 0.8542], ["Y", 0.4465, 0.1158, 0.7361], ["La", 0.6111, 0.2811, 0.877], ["O", 0.9404, 0.6213, 0.6997], ["O", 0.6897, 0.3584, 0.8265], ["O", 0.7082, 0.9628, 0.803], ["O", 0.9449, 0.0246, 0.8868], ["O", 0.7005, 0.8389, 0.8954], ["N", 0.1351, 0.6206, 0.9638], ["O", 0.3006, 0.486, 0.5601], ["O", 0.4201, 0.9742, 0.8714], ["N", 0.6226, 0.6366, 0.4664], ["O", 0.5154, 0.7309, 0.8125], ["La", 0.5645, 0.9937, 0.9241], ["La", 0.4071, 0.4747, 0.7271], ["O", 0.411, 0.2913, 0.8644], ["O", 0.1085, 0.8311, 0.9068], ["La", 0.7776, 0.2093, 0.9534], ["O", 0.8795, 0.4093, 0.5952], ["O", 0.6964, 0.5242, 0.8847], ["Y", 0.7887, 0.7571, 0.9432], ["Y", 0.6804, 0.2846, 0.772], ["O", 0.3083, 0.1248, 0.7892], ["Y", 0.7909, 0.9619, 0.8608], ["O", 0.4322, 0.9646, 0.6125], ["O", 0.5811, 0.6377, 0.5827], ["O", 0.1265, 0.3885, 0.7488], ["O", 0.3416, 0.4623, 0.7944], ["La", 0.447, 0.2566, 0.6289], ["La", 0.3186, 0.749, 0.6891], ["O", 0.346, 0.7524, 0.7567], ["La", 0.3087, 0.9078, 0.7951], ["O", 0.0525, 0.3892, 0.6708], ["N", 0.479, 0.2472, 0.5569], ["Y", 0.7545, 0.5076, 0.4865], ["O", 0.4774, 0.9594, 0.768], ["O", 0.6515, 0.896, 0.6014], ["N", 0.1262, 0.9526, 0.7784], ["O", 0.1009, 0.456, 0.4951], ["O", 0.1896, 0.2891, 0.9001], ["La", 0.7564, 0.0011, 0.7395], ["O", 0.4599, 0.5772, 0.8795], ["La", 0.701, 0.2492, 0.6766], ["La", 0.0817, 0.7695, 0.6006], ["La", 0.4936, 0.7968, 0.4842], ["O", 0.8933, 0.8168, 0.6034], ["O", 0.9046, 0.8432, 0.8314], ["La", 0.042, 0.9822, 0.9441], ["O", 0.3499, 0.1256, 0.6762], ["O", 0.7365, 0.7457, 0.7323], ["O", 0.9143, 0.8872, 0.7265], ["La", 0.0713, 0.9122, 0.8468], ["La", 0.2366, 0.6007, 0.5052], ["O", 0.3803, 0.4324, 0.9641], ["N", 0.2288, 0.2006, 0.4902], ["La", 0.252, 0.9784, 0.518], ["O", 0.2918, 0.8049, 0.4759], ["La", 0.8364, 0.0141, 0.6133], ["N", 0.8567, 0.616, 0.5212], ["O", 0.8204, 0.2916, 0.8985], ["O", 0.7487, 0.6045, 0.6559], ["O", 0.372, 0.2877, 0.7363], ["La", 0.3178, 0.4248, 0.8984], ["O", 0.0901, 0.6884, 0.5379], ["O", 0.8602, 0.3713, 0.9836], ["O", 0.6004, 0.0921, 0.7061], ["O", 0.2556, 0.0957, 0.5663], ["O", 0.4754, 0.7536, 0.9435], ["Y", 0.3895, 0.2821, 0.8018], ["La", 0.2451, 0.5015, 0.6327], ["La", 0.2167, 0.2715, 0.6978], ["O", 0.0366, 0.0595, 0.6247], ["O", 0.8249, 0.392, 0.6886], ["La", 0.2685, 0.2814, 0.5511], ["La", 0.1231, 0.4479, 0.8146], ["La", 0.5547, 0.0388, 0.5648], ["O", 0.2351, 0.2894, 0.623], ["O", 0.6504, 0.4035, 0.5217], ["La", 0.3105, 0.832, 0.9093], ["N", 0.0888, 0.1543, 0.7248], ["O", 0.6541, 0.8707, 0.5194], ["La", 0.0756, 0.6386, 0.8991], ["La", 0.5634, 0.5559, 0.6446], ["O", 0.9795, 0.1775, 0.9526], ["O", 0.8273, 0.411, 0.767], ["O", 0.967, 0.0661, 0.485], ["O", 0.2565, 0.7973, 0.8466], ["O", 0.6197, 0.3715, 0.6261], ["La", 0.9533, 0.3031, 0.7326], ["La", 0.4867, 0.5094, 0.5433], ["O", 0.4276, 0.9323, 0.5272], ["N", 0.2467, 0.9934, 0.9412], ["La", 0.5477, 0.5561, 0.9397], ["O", 0.6126, 0.3507, 0.9431], ["O", 0.1034, 0.6509, 0.4545], ["O", 0.2341, 0.8644, 0.5759], ["La", 0.7335, 0.5341, 0.7266], ["O", 0.4143, 0.4271, 0.6575], ["La", 0.8388, 0.4791, 0.9241], ["La", 0.4152, 0.7892, 0.5849], ["La", 0.726, 0.2939, 0.5796], ["Y", 0.552, 0.0326, 0.8228], ["La", 0.0244, 0.2498, 0.6184], ["La", 0.3547, 0.6352, 0.8238], ["La", 0.3045, 0.1305, 0.8946], ["La", 0.7302, 0.7498, 0.5657], ["O", 0.0226, 0.2727, 0.8141], ["O", 0.7985, 0.1823, 0.7369], ["O", 0.5424, 0.6027, 0.7118], ["N", 0.8668, 0.8536, 0.4639], ["O", 0.834, 0.2015, 0.6288], ["O", 0.0592, 0.2952, 0.5553], ["La", 0.8385, 0.4667, 0.8286], ["O", 0.9893, 0.459, 0.8745], ["La", 0.012, 0.2349, 0.881]]}, "structure_after_r2scan": {"lattice_angstrom": [[12.219, 0.0, 0.0], [0.0, 12.219, 0.0], [0.0, 0.0, 35.233]], "sites_fractional": [["In", 0.9563, 0.9585, 0.4338], ["In", 0.2533, 0.3349, 0.455], ["In", 0.0005, 0.475, 0.4396], ["In", 0.2067, 0.7414, 0.4245], ["In", 0.5542, 0.0603, 0.4192], ["In", 0.7623, 0.2581, 0.4337], ["In", 0.495, 0.5201, 0.437], ["In", 0.7342, 0.7366, 0.4373], ["As", 0.1315, 0.3712, 0.3921], ["As", 0.3706, 0.1456, 0.3971], ["As", 0.1099, 0.8903, 0.3867], ["As", 0.3648, 0.6301, 0.3901], ["As", 0.6191, 0.3812, 0.3936], ["As", 0.8749, 0.1212, 0.3904], ["As", 0.6222, 0.8729, 0.3916], ["As", 0.8726, 0.6146, 0.3946], ["In", 0.0027, 0.2481, 0.3478], ["In", 0.2617, 0.0123, 0.3487], ["In", 0.9912, 0.7427, 0.3481], ["In", 0.2473, 0.4974, 0.3469], ["In", 0.4989, 0.252, 0.3482], ["In", 0.7502, 0.999, 0.3461], ["In", 0.4961, 0.75, 0.3467], ["In", 0.7483, 0.4987, 0.3485], ["As", 0.125, 0.125, 0.3034], ["As", 0.375, 0.375, 0.3034], ["As", 0.125, 0.625, 0.3034], ["As", 0.375, 0.875, 0.3034], ["As", 0.625, 0.125, 0.3034], ["As", 0.875, 0.375, 0.3034], ["As", 0.625, 0.625, 0.3034], ["As", 0.875, 0.875, 0.3034], ["In", 0.0, 0.0, 0.2601], ["In", 0.25, 0.25, 0.2601], ["In", 0.0, 0.5, 0.2601], ["In", 0.25, 0.75, 0.2601], ["In", 0.5, 0.0, 0.2601], ["In", 0.75, 0.25, 0.2601], ["In", 0.5, 0.5, 0.2601], ["In", 0.75, 0.75, 0.2601], ["As", 0.125, 0.375, 0.2167], ["As", 0.375, 0.125, 0.2167], ["As", 0.125, 0.875, 0.2167], ["As", 0.375, 0.625, 0.2167], ["As", 0.625, 0.375, 0.2167], ["As", 0.875, 0.125, 0.2167], ["As", 0.625, 0.875, 0.2167], ["As", 0.875, 0.625, 0.2167], ["In", 0.0, 0.25, 0.1734], ["In", 0.25, 0.0, 0.1734], ["In", 0.0, 0.75, 0.1734], ["In", 0.25, 0.5, 0.1734], ["In", 0.5, 0.25, 0.1734], ["In", 0.75, 0.0, 0.1734], ["In", 0.5, 0.75, 0.1734], ["In", 0.75, 0.5, 0.1734], ["As", 0.125, 0.125, 0.13], ["As", 0.375, 0.375, 0.13], ["As", 0.125, 0.625, 0.13], ["As", 0.375, 0.875, 0.13], ["As", 0.625, 0.125, 0.13], ["As", 0.875, 0.375, 0.13], ["As", 0.625, 0.625, 0.13], ["As", 0.875, 0.875, 0.13], ["In", 0.0071, 0.9951, 0.0861], ["In", 0.2524, 0.2475, 0.0838], ["In", 0.0058, 0.4947, 0.0861], ["In", 0.2506, 0.7517, 0.0858], ["In", 0.4992, 0.0047, 0.0852], ["In", 0.744, 0.2518, 0.0859], ["In", 0.502, 0.4953, 0.086], ["In", 0.7586, 0.7413, 0.0871], ["As", 0.1316, 0.3793, 0.0374], ["As", 0.3902, 0.1411, 0.0365], ["As", 0.131, 0.8732, 0.0394], ["As", 0.3758, 0.6228, 0.0418], ["As", 0.606, 0.3601, 0.0401], ["As", 0.8785, 0.1262, 0.0451], ["As", 0.6306, 0.8701, 0.0451], ["As", 0.8921, 0.6256, 0.0434], ["In", 0.9755, 0.2757, 0.0002], ["In", 0.264, 0.0071, 0.9993], ["In", 0.0235, 0.7296, 0.9906], ["In", 0.2389, 0.5281, 0.9926], ["In", 0.4677, 0.2818, 0.9759], ["In", 0.7927, 0.9598, 0.0068], ["In", 0.5062, 0.749, 0.0016], ["In", 0.7386, 0.506, 0.0118], ["O", 0.0328, 0.5684, 0.6109], ["O", 0.4652, 0.8296, 0.6857], ["O", 0.4509, 0.1555, 0.936], ["N", 0.9005, 0.8557, 0.9753], ["Y", 0.9608, 0.7115, 0.4901], ["La", 0.7637, 0.0021, 0.4962], ["O", 0.5892, 0.3659, 0.7245], ["O", 0.8901, 0.6498, 0.9221], ["N", 0.6481, 0.1369, 0.4616], ["N", 0.02, 0.5787, 0.7816], ["Y", 0.0669, 0.5279, 0.7203], ["O", 0.7545, 0.6035, 0.7973], ["O", 0.5824, 0.1248, 0.6231], ["N", 0.8721, 0.365, 0.4654], ["N", 0.5144, 0.1716, 0.7933], ["N", 0.6746, 0.6162, 0.9704], ["N", 0.626, 0.0725, 0.875], ["Y", 0.5451, 0.9618, 0.6551], ["Y", 0.8847, 0.4896, 0.648], ["La", 0.0212, 0.228, 0.4899], ["N", 0.3921, 0.4299, 0.4767], ["La", 0.0546, 0.9533, 0.7126], ["O", 0.7287, 0.944, 0.6689], ["O", 0.1921, 0.5321, 0.8622], ["O", 0.7031, 0.025, 0.9612], ["O", 0.7349, 0.087, 0.5552], ["La", 0.8921, 0.7236, 0.7742], ["La", 0.5045, 0.2605, 0.4918], ["La", 0.8036, 0.7601, 0.6749], ["La", 0.5221, 0.7662, 0.7472], ["O", 0.3472, 0.6497, 0.6279], ["N", 0.2284, 0.555, 0.6944], ["Y", 0.1075, 0.1235, 0.789], ["O", 0.4048, 0.6679, 0.5261], ["O", 0.1502, 0.8443, 0.6594], ["La", 0.6608, 0.6942, 0.8454], ["La", 0.9809, 0.4854, 0.5509], ["La", 0.2202, 0.0087, 0.6239], ["O", 0.1227, 0.0761, 0.8533], ["Y", 0.4189, 0.0999, 0.7354], ["La", 0.5816, 0.26, 0.8737], ["O", 0.9161, 0.6104, 0.6984], ["O", 0.6562, 0.3501, 0.825], ["O", 0.6815, 0.9394, 0.8032], ["O", 0.9188, 0.0225, 0.8842], ["O", 0.6843, 0.8339, 0.8961], ["N", 0.1445, 0.6339, 0.9575], ["O", 0.2835, 0.4747, 0.56], ["O", 0.3939, 0.9604, 0.8707], ["N", 0.6117, 0.6296, 0.4649], ["O", 0.5061, 0.7132, 0.8128], ["La", 0.5423, 0.9805, 0.9243], ["La", 0.3828, 0.4624, 0.7268], ["O", 0.3813, 0.2809, 0.864], ["O", 0.082, 0.8324, 0.907], ["La", 0.7556, 0.2044, 0.9503], ["O", 0.8615, 0.3987, 0.5927], ["O", 0.6821, 0.5407, 0.8838], ["Y", 0.7708, 0.7553, 0.9442], ["Y", 0.6535, 0.2686, 0.7709], ["O", 0.2822, 0.1134, 0.7891], ["Y", 0.7665, 0.9566, 0.8599], ["O", 0.4076, 0.9628, 0.6105], ["O", 0.5636, 0.6278, 0.5828], ["O", 0.11, 0.3701, 0.7467], ["O", 0.3234, 0.4512, 0.7939], ["La", 0.4261, 0.2426, 0.6279], ["La", 0.2933, 0.7352, 0.6885], ["O", 0.3253, 0.7392, 0.7575], ["La", 0.2815, 0.8919, 0.796], ["O", 0.0288, 0.3821, 0.6703], ["N", 0.4586, 0.2353, 0.5543], ["Y", 0.7399, 0.4947, 0.4847], ["O", 0.449, 0.9453, 0.768], ["O", 0.6146, 0.8755, 0.5994], ["N", 0.0992, 0.9389, 0.7789], ["O", 0.1103, 0.4343, 0.4879], ["O", 0.163, 0.271, 0.9005], ["La", 0.7288, 0.9835, 0.7379], ["O", 0.4153, 0.5719, 0.8848], ["La", 0.6768, 0.2372, 0.676], ["La", 0.0611, 0.7569, 0.6008], ["La", 0.4779, 0.7886, 0.4836], ["O", 0.8696, 0.8079, 0.602], ["O", 0.8725, 0.8129, 0.8343], ["La", 0.0172, 0.9829, 0.9416], ["O", 0.325, 0.108, 0.6766], ["O", 0.7115, 0.739, 0.7311], ["O", 0.8899, 0.8768, 0.7246], ["La", 0.0419, 0.8998, 0.845], ["La", 0.2273, 0.5958, 0.5059], ["O", 0.366, 0.4262, 0.9629], ["N", 0.2145, 0.1975, 0.4886], ["La", 0.2307, 0.965, 0.5179], ["O", 0.2743, 0.7897, 0.4757], ["La", 0.818, 0.007, 0.6135], ["N", 0.8457, 0.6005, 0.5179], ["O", 0.7982, 0.2878, 0.8948], ["O", 0.7255, 0.5927, 0.6542], ["O", 0.3523, 0.2733, 0.736], ["La", 0.2848, 0.4126, 0.8991], ["O", 0.0746, 0.6742, 0.5369], ["O", 0.8403, 0.374, 0.9819], ["O", 0.5724, 0.0797, 0.7053], ["O", 0.2231, 0.0848, 0.5649], ["O", 0.455, 0.7936, 0.9486], ["Y", 0.3662, 0.2697, 0.8006], ["La", 0.2247, 0.4882, 0.6314], ["La", 0.1957, 0.2558, 0.697], ["O", 0.01, 0.0516, 0.6235], ["O", 0.8008, 0.3809, 0.6874], ["La", 0.2481, 0.27, 0.5509], ["La", 0.1051, 0.437, 0.8099], ["La", 0.5349, 0.0286, 0.563], ["O", 0.2106, 0.2728, 0.6221], ["O", 0.6312, 0.3916, 0.519], ["La", 0.2818, 0.8207, 0.9121], ["N", 0.0648, 0.1386, 0.7235], ["O", 0.6399, 0.8636, 0.5165], ["La", 0.0567, 0.6359, 0.8924], ["La", 0.541, 0.5441, 0.6447], ["O", 0.9549, 0.1779, 0.9513], ["O", 0.8016, 0.3864, 0.7659], ["O", 0.962, 0.0461, 0.486], ["O", 0.2262, 0.7781, 0.8484], ["O", 0.5945, 0.3618, 0.623], ["La", 0.929, 0.2854, 0.7309], ["La", 0.4722, 0.4966, 0.5446], ["O", 0.4104, 0.9254, 0.5245], ["N", 0.2259, 0.9893, 0.9435], ["La", 0.5345, 0.5363, 0.9322], ["O", 0.5972, 0.346, 0.9402], ["O", 0.0896, 0.6402, 0.4533], ["O", 0.214, 0.8517, 0.5746], ["La", 0.7119, 0.5214, 0.7275], ["O", 0.3903, 0.4105, 0.6566], ["La", 0.8225, 0.4729, 0.9223], ["La", 0.4019, 0.7795, 0.5858], ["La", 0.7037, 0.282, 0.578], ["Y", 0.5254, 0.0129, 0.8224], ["La", 0.0025, 0.2412, 0.6167], ["La", 0.3404, 0.6223, 0.8256], ["La", 0.2832, 0.1196, 0.8912], ["La", 0.7094, 0.7412, 0.5654], ["O", 0.9954, 0.2627, 0.8127], ["O", 0.7726, 0.1657, 0.7357], ["O", 0.5187, 0.5906, 0.7112], ["N", 0.8545, 0.8441, 0.4633], ["O", 0.8126, 0.1934, 0.6282], ["O", 0.0406, 0.2868, 0.5524], ["La", 0.8169, 0.4419, 0.8264], ["O", 0.9625, 0.4612, 0.8747], ["La", 0.989, 0.222, 0.8788]]}, "definitions": "The barrier for holes is the channel's valence edge less the insulator's, and that for electrons is the insulator's conduction edge less the channel's. By our own rule, the glass's valence edge passes over one filled level for every 20 anions, which in oxides usually puts it 0.2 to 0.7 eV under the highest, and with nitrogen can put it further. Its conduction edge passes over up to as many empty levels that are spread over fewer than ten atoms.", "run_times": ["r²SCAN and HSE06 on the channel's crystal in our DFT code (8 atoms): 52 s on 16 vCPUs (AMD EPYC).", "melt, quench and vibrations of the glass with PET-MAD, 6 runs (92 atoms): 670 to 2,050 s each on 4 vCPUs (AMD EPYC, Intel Xeon).", "r²SCAN relaxation of the glass in our DFT code, 6 runs (92 atoms): 387 to 1,083 s each on 16 vCPUs (AMD EPYC, Intel Xeon).", "levels of the glass in our DFT code, once with HSE06 and twice with dielectric-dependent PBE0, 6 runs (92 atoms): 293 to 588 s each on 16 vCPUs (AMD EPYC, Intel Xeon).", "melt and quench of the insulator on the channel with PET-MAD, 10 runs (241 atoms): 546 to 1,557 s each on 16 vCPUs (AMD EPYC, Intel Xeon).", "r²SCAN relaxation of the stack in our DFT code, 10 runs (241 atoms): 562 to 1,606 s each on 16 vCPUs (AMD EPYC, Intel Xeon)."]}